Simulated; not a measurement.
{"material": "amorphous Hf₈₈Al₁₂ oxide", "family": "amorphous high-κ oxides", "design": {"base": "Hf", "second": "Al", "second_percent": 12, "third": null, "third_percent": 0, "fourth": null, "fourth_percent": 0, "nitrogen": 0}, "nominal_atomic_percent": {"Al": 4.08, "Hf": 29.93, "O": 65.99}, "method": "One cell of this glass, which learned potentials quenched from the melt and DFT then relaxed. One cell's values scatter about the glass's. Springs kept the hot anions from pairing. So fast a quench leaves more disorder than a real glass has, and the composition may really crystallise or unmix. VASP then calculated the cells in r²SCAN+rVV10 at one k-point, without spin. A cell counts as relaxed if no force is over 0.15 eV/Å. A learned potential proposes how the ions follow a strain or a field, and directions in which it slides are pinned. That can leave one cell's modulus a fifth too high. The moduli are Voigt's averages, an upper bound. Neighbours are counted within 1.32 times the cation's usual distance to its three nearest anions, and their means are over the cations. The mean bond length averages each kind of bond's median. The formation energy is from the elements' crystals and molecules, whose runs had their own cutoff and k-meshes, with no correction. The electrons' responses are plain r²SCAN's. The spectrum is of independent electrons on a finer mesh, with the empty bands raised by HSE06's shift. Tauc's line is fitted where α is 30,000 to 200,000 per cm, and no gap is given where it ends well below the cells' lowest transitions. The index is at 633 nm, from ε∞ in a finite field, with that spectrum's dispersion.", "check_against_measurements": {"summary": "Against measurements on dense films and bulk glasses of oxides and oxynitrides, this method's mean error, and its root-mean-square error in a change, were: density 1% low and 5% (45 cases); Young's modulus 18% low and 21% (29 cases); index 1% high and 3% (34 cases); dielectric constant κ 3% low and 37% (76 cases); Tauc gap 13% low and 23% (31 cases, and 1 with no value). Over amorphous materials of all sorts, they were 1% high and 2% for 50 bond lengths, and 1% high and 13% for 53 coordination numbers. No formation energy or thermal conductivity was compared.", "properties": {"density": {"bar": "met", "least_change_taken_as_resolved": "12%"}, "Young's modulus": {"bar": "missed, with an error in a change of 21% (23% among films), against a bar of 11% and 64% for predicting no change", "least_change_taken_as_resolved": "26%"}, "refractive index": {"bar": "missed, with an error in a change of 4.1% among films, against a bar of 3.5% and 19% for predicting no change", "least_change_taken_as_resolved": "7%"}, "dielectric constant κ": {"bar": "missed, with an error in a change of 37% (45% among films), against a bar of 15% and 90% for predicting no change", "least_change_taken_as_resolved": "57%"}, "Tauc gap": {"bar": "missed, with an error in a change of 23%, against a bar of 9% and 39% for predicting no change", "least_change_taken_as_resolved": "26%"}, "mean bond length": {"bar": "missed, with an error in a change of 2.7% among films, against a bar of 2% and 22% for predicting no change", "least_change_taken_as_resolved": "4%"}, "mean coordination number": {"bar": "missed, with an error in a change of 13% (15% among films), against a bar of 10% and 69% for predicting no change", "least_change_taken_as_resolved": "17%"}}}, "atoms_in_the_cell": {"Al": 4, "Hf": 30, "O": 66}, "density_g_per_cm3": 9.337, "youngs_modulus_gpa": 172.179, "mean_coordination": 6.441, "mean_bond_length_angstrom": 2.096, "formation_energy_ev_per_atom": -3.694, "bulk_modulus_gpa": 145.508, "shear_modulus_gpa": 66.081, "failures": [], "structure_from_the_learned_potential": {"cubic_cell_side_angstrom": 10.529, "positions_angstrom": {"Al": [[4.933, 2.934, 5.54], [9.38, 6.906, 5.917], [1.183, 6.939, 7.492], [4.824, 9.763, 3.02]], "Hf": [[1.679, 4.387, 9.896], [6.134, 6.343, 4.862], [2.834, 0.923, 4.641], [2.5, 9.287, 8.525], [5.38, 9.707, 10.084], [4.669, 4.837, 0.468], [2.567, 7.976, 4.801], [9.511, 4.321, 7.968], [10.042, 8.303, 10.452], [8.562, 4.889, 0.406], [3.914, 1.873, 8.529], [1.598, 3.576, 6.111], [0.241, 2.994, 2.538], [7.378, 1.976, 7.971], [0.334, 1.149, 8.189], [8.315, 9.592, 7.971], [0.386, 10.23, 2.487], [5.433, 9.936, 6.341], [6.534, 7.226, 1.488], [8.354, 4.129, 4.982], [3.039, 5.004, 3.817], [6.886, 2.735, 2.671], [7.91, 9.632, 3.191], [3.436, 2.121, 1.44], [2.675, 7.626, 1.209], [8.566, 1.006, 0.396], [3.901, 5.614, 7.243], [10.378, 9.782, 5.592], [6.709, 6.757, 8.336], [10.292, 6.558, 2.74]], "O": [[0.643, 7.728, 5.748], [4.477, 1.328, 6.251], [1.476, 3.029, 0.896], [3.577, 8.621, 10.179], [4.181, 6.732, 4.351], [1.732, 1.399, 2.907], [10.26, 4.832, 9.81], [2.839, 7.75, 7.075], [7.085, 7.643, 3.427], [7.896, 5.168, 8.978], [3.483, 4.136, 2.131], [10.119, 6.147, 7.35], [7.834, 3.511, 6.868], [9.36, 0.194, 4.051], [6.287, 7.816, 10.088], [1.446, 9.8, 4.279], [6.919, 4.898, 3.671], [9.413, 0.564, 6.921], [2.063, 5.545, 8.22], [8.107, 2.981, 0.899], [3.377, 8.744, 2.827], [2.802, 5.78, 0.217], [9.857, 8.459, 3.303], [10.172, 1.295, 1.514], [7.362, 0.844, 2.156], [9.98, 4.734, 1.902], [4.215, 0.896, 3.007], [5.845, 9.278, 1.616], [1.815, 6.665, 3.219], [6.495, 8.791, 7.746], [8.667, 7.898, 8.969], [9.453, 5.874, 4.459], [6.617, 5.29, 0.846], [2.154, 0.78, 9.003], [3.361, 3.022, 4.667], [1.082, 9.932, 7.208], [8.82, 8.619, 6.166], [4.611, 6.624, 1.603], [1.217, 4.003, 3.966], [3.437, 3.459, 7.286], [3.497, 3.286, 10.012], [7.009, 0.492, 6.767], [8.684, 6.887, 1.133], [10.131, 3.845, 6.062], [8.921, 9.593, 1.277], [0.987, 7.986, 8.985], [8.904, 2.932, 3.53], [5.369, 2.976, 1.397], [2.368, 5.497, 5.734], [9.092, 2.264, 9.052], [6.395, 2.572, 4.606], [7.179, 0.229, 9.507], [5.108, 4.685, 5.734], [4.404, 10.221, 8.215], [5.066, 5.584, 8.951], [1.404, 1.574, 5.947], [9.824, 10.317, 9.462], [4.298, 0.824, 0.094], [6.111, 9.812, 4.334], [3.686, 9.634, 5.283], [1.237, 9.349, 0.971], [5.355, 6.977, 6.73], [0.87, 3.164, 8.162], [5.737, 2.548, 8.721], [7.701, 6.155, 6.239], [0.688, 6.998, 0.953]]}}, "structure_relaxed_by_dft": {"cubic_cell_side_angstrom": 10.505, "positions_angstrom": {"Al": [[4.886, 2.99, 5.66], [9.351, 6.914, 5.913], [1.168, 6.926, 7.478], [4.831, 9.731, 2.977]], "Hf": [[1.676, 4.356, 9.84], [6.143, 6.381, 4.852], [2.875, 0.93, 4.635], [2.463, 9.276, 8.558], [5.419, 9.608, 9.976], [4.651, 4.798, 0.432], [2.563, 7.937, 4.773], [9.493, 4.324, 7.952], [9.999, 8.265, 10.449], [8.537, 4.866, 0.415], [3.928, 1.831, 8.478], [1.615, 3.607, 6.076], [0.244, 2.972, 2.522], [7.411, 1.919, 7.901], [0.322, 1.165, 8.233], [8.304, 9.567, 7.993], [0.413, 10.2, 2.487], [5.396, 9.787, 6.348], [6.496, 7.161, 1.524], [8.316, 4.106, 4.978], [3.052, 4.99, 3.728], [6.824, 2.719, 2.712], [7.908, 9.608, 3.2], [3.42, 2.068, 1.376], [2.663, 7.584, 1.197], [8.515, 1.021, 0.434], [3.904, 5.706, 7.182], [10.365, 9.806, 5.597], [6.72, 6.737, 8.316], [10.252, 6.532, 2.748]], "O": [[0.632, 7.735, 5.749], [4.45, 1.285, 6.213], [1.436, 2.986, 0.838], [3.591, 8.582, 10.16], [4.193, 6.708, 4.321], [1.749, 1.396, 2.883], [10.244, 4.834, 9.797], [2.824, 7.732, 7.089], [7.112, 7.631, 3.433], [7.881, 5.158, 8.97], [3.393, 4.079, 2.041], [10.081, 6.152, 7.341], [7.844, 3.514, 6.876], [9.366, 0.217, 4.042], [6.29, 7.714, 10.117], [1.45, 9.788, 4.281], [6.886, 4.915, 3.637], [9.358, 0.62, 6.95], [2.045, 5.478, 8.11], [8.057, 2.972, 0.943], [3.372, 8.72, 2.81], [2.798, 5.78, 0.138], [9.856, 8.447, 3.313], [10.147, 1.276, 1.516], [7.321, 0.836, 2.19], [9.96, 4.713, 1.902], [4.227, 0.891, 2.968], [5.849, 9.223, 1.587], [1.812, 6.655, 3.183], [6.42, 8.828, 7.97], [8.634, 7.851, 8.957], [9.396, 5.872, 4.464], [6.587, 5.25, 0.823], [2.142, 0.79, 9.033], [3.398, 3.066, 4.64], [1.047, 9.939, 7.237], [8.785, 8.626, 6.174], [4.565, 6.537, 1.643], [1.222, 4.006, 3.941], [3.502, 3.455, 7.195], [3.497, 3.261, 9.943], [6.968, 0.395, 6.75], [8.657, 6.853, 1.161], [10.112, 3.859, 6.038], [8.895, 9.566, 1.296], [0.966, 7.946, 8.976], [8.867, 2.921, 3.52], [5.332, 2.971, 1.394], [2.393, 5.525, 5.652], [9.081, 2.279, 9.067], [6.372, 2.638, 4.678], [7.185, 0.265, 9.496], [5.182, 4.751, 5.817], [4.336, 10.174, 8.166], [5.058, 5.603, 8.874], [1.412, 1.594, 5.891], [9.787, 10.271, 9.463], [4.356, 0.811, 0.021], [6.074, 9.75, 4.324], [3.659, 9.59, 5.277], [1.235, 9.315, 0.942], [5.349, 7.183, 6.651], [0.883, 3.16, 8.131], [5.745, 2.522, 8.591], [7.672, 6.178, 6.277], [0.676, 6.971, 0.96]]}}, "run_times": ["melt and quench on the learned potential PET-MAD-S 1.6, 4 runs (100 atoms): 3,828 to 9,677 s each on 4 vCPUs (AMD EPYC, Intel Xeon).", "r²SCAN+rVV10 relaxation in VASP, 6 runs (100 atoms): 263 to 546 s each on 16 vCPUs (AMD EPYC, Intel Xeon).", "r²SCAN response to a field in VASP, 4 runs (100 atoms): 791 to 1,707 s each on 16 vCPUs (AMD EPYC, Intel Xeon).", "r²SCAN+rVV10 force constants in VASP, 4 runs (100 atoms): 533 to 1,133 s each on 16 vCPUs (AMD EPYC, Intel Xeon).", "r²SCAN+rVV10 elastic constants in VASP, 6 runs (100 atoms): 914 to 2,275 s each on 16 vCPUs (AMD EPYC, Intel Xeon).", "HSE06 levels in VASP, 4 runs (100 atoms): 156 to 182 s each on 16 vCPUs (Intel Xeon).", "r²SCAN optical spectrum in VASP, 4 runs (100 atoms): 500 to 559 s each on 16 vCPUs (AMD EPYC, Intel Xeon).", "melt and quench on the learned potential PET-MAD-S 1.6 (with VASP's single points, to correct its pressure), 2 runs (100 atoms): 6,383 to 8,681 s each on 4 vCPUs (AMD EPYC)."]}